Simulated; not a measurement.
{"formula": "CeIn2WO8", "space_group": "Cmmm", "property": "orbital make-up of the electronic states", "method": {"name": "r²SCAN, with Löwdin's projections of the states", "program": "our DFT code", "known_error": "In our tests on 61 crystals, our DFT code and VASP agreed within 0.05 eV on a centre and 1 point on a share nine times in ten, but another choice of orbitals often changes a share by 10 to 60% of itself, and typically moves a centre by 0.1 eV, or by 0.3 for an early metal's d and 0.7 for a metal's p."}, "notes": ["Our DFT code projects the states on free atoms' orbitals, made orthogonal by Löwdin's method, and our own script averages over energy, so counts and shares are approximate.", "A shell's centre is the mean energy of the middle 80% of its filled states, over all its element's atoms, and its marks are the means around their 10% and 90% points. Its count includes its share of the bonds, so a formally empty shell has one too.", "What a shell has below the lowest energy that is counted, as in the 2s bands of N, O and F, is left out, so its count can be short.", "Energies are from the valence-band top, and states are counted down to −12 eV, or −17 for In 5s. A shell may have gaps between its marks, so its centre is a mean and needn't be a level. Weight in a distant band can pull a mark far out, and the centre too.", "The shares of the highest filled and the lowest empty state are means over any states that are degenerate with them. Those within 0.3 eV can differ, since a flatter band nearby can outweigh that state.", "The rest of the states lies in shells that aren't named, such as most elements' outer s, or in no orbital, as between the atoms. Most metals' empty p shells aren't projected on, so their neighbours' counts and shares take in part of that weight.", "The d shell of Ce is wide enough to take in part of the neighbours' states, so its weight in the filled states can be too high.", "These states are calculated without spin–orbit coupling, which would split Ce 4f, In 5p and W 5d.", "The remaining notes are on the crystal's structure and ground state.", "The gap in r²SCAN is typically 20 to 30% too narrow, by our tests."], "values": {"filled_shells": {"Ce 5d": {"electrons_per_atom": 1.3, "centre_eV": -3.06, "lower_mark_eV": -5.2, "upper_mark_eV": -1.4}, "Ce 4f": {"electrons_per_atom": 0.9, "centre_eV": -1.31, "lower_mark_eV": -3.1, "upper_mark_eV": -0.2}, "In 5s": {"electrons_per_atom": 0.5, "centre_eV": -5.12, "lower_mark_eV": -6.8, "upper_mark_eV": -2.8}, "In 5p": {"electrons_per_atom": 0.7, "centre_eV": -3.4, "lower_mark_eV": -5.3, "upper_mark_eV": -1.6}, "W 5d": {"electrons_per_atom": 3.0, "centre_eV": -4.31, "lower_mark_eV": -5.8, "upper_mark_eV": -2.6}, "O 2p": {"electrons_per_atom": 4.8, "centre_eV": -2.32, "lower_mark_eV": -4.9, "upper_mark_eV": -0.7}}, "shares_within_0.3_eV_of_the_valence_band_top_percent": {"O 2p": 80, "Ce 4f": 14, "the rest": 5}, "shares_within_0.3_eV_of_the_conduction_band_bottom_percent": {"Ce 4f": 95, "O 2p": 3, "W 5d": 1}, "shares_of_the_highest_filled_state_percent": {"O 2p": 75, "Ce 4f": 18, "the rest": 7}, "shares_of_the_lowest_empty_state_percent": {"Ce 4f": 99, "O 2p": 1}}, "structure": {"cell": {"a": 6.81, "b": 6.918, "c": 6.678}, "sites": [["Ce", "2a", 0, 0, 0], ["In", "4l", 0, 0.5, 0.2591], ["W", "2d", 0, 0, 0.5], ["O", "4g", 0.3098, 0, 0], ["O", "4h", 0.2846, 0, 0.5], ["O", "8n", 0, 0.1866, 0.2884]], "relaxed_in": "r²SCAN", "starting_structure": "a calculated one from the Alexandria database"}, "ground_state": {"method": "r²SCAN", "program": "our DFT code", "energy_above_hull_meV_per_atom": 41, "magnetic_order": "none"}, "run_times": {"this_property": ["Our DFT code, r²SCAN single point with density of states (12 atoms, 100 k-points, 1,296-point k-mesh for the density of states): 20 s on 16 vCPUs (Intel Xeon)."]}}